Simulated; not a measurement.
{"formula": "BaMoO4", "space_group": "I4_1/amd", "property": "surface energy and band edges", "of": {"face": "(1 0 1)", "termination": "O, with Mo at 1.74 Å, O at 1.86 Å and 2 O at 2.55 Å beneath it as cut"}, "method": {"name": "r²SCAN on a slab, with HSE06 for the band edges that are marked so", "program": "dft", "known_error": "In our tests on ten faces, ionisation energies were on average 0.4 eV off in HSE06 and 0.8 in r²SCAN, and up to 1.1 and 1.7 too low (MgO), and seven faces' affinities 0.3 and 0.4 eV off on average, and up to 0.9 and 1.2; the surface energy is untested."}, "notes": ["The band edges are the crystal's own, and leave out the face's states in the gap.", "The cut isn't flat, but goes round some atoms.", "The cut breaks 13.9 Ba–O (2.71 to 2.85 Å) bonds per nm², for the two new faces together.", "The slab is bare and stoichiometric. A learned potential (PET-OMat) chose its cut and starting positions, from which r²SCAN relaxed it, with its middle held. A reconstruction may have been missed.", "The remaining notes are on the crystal's structure and ground state.", "In a wide-gap oxide of Ti, V, Nb, Ta, Mo or W, the gap in r²SCAN is typically 0 to 15% below the measured edge of absorption, by our tests."], "caution": "The crystal's structure or ground state is in some doubt; see the notes after the results.", "structure": {"origin_choice": 2, "cell": {"a": 8.018, "c": 7.14}, "sites": [["Ba", "4a", 0, 0.75, 0.125], ["Mo", "4b", 0, 0.25, 0.375], ["O", "16h", 0, 0.076, 0.2227]], "relaxed_in": "r²SCAN", "starting_structure": "a calculated one from the Open Quantum Materials Database", "slab": {"atoms": 36, "thickness_A": 16.0, "surface_cell": {"a": 6.7, "b": 6.7, "gamma": 106.5}}}, "values": {"surface_energy_J_per_m2": 0.56, "ionisation_energy_eV": 9.0, "electron_affinity_eV": 4.64, "ionisation_energy_hse06_eV": 9.77, "electron_affinity_hse06_eV": 4.35, "gap_at_face_eV": 3.52, "filled_surface_states_above_valence_top_eV": 0.85, "tensile_surface_stress_averaged_over_directions_N_per_m": 0.1, "outer_atoms_move_out_from_slab_middle_A": {"O": -0.16}}, "ground_state": {"method": "r²SCAN", "program": "dft", "energy_above_hull_meV_per_atom": 35, "magnetic_order": "none"}, "notes_on_the_results": {"notes": ["Another cut of this face gives 0.47 J/m².", "The remaining notes are on the crystal's structure and ground state.", "The crystal lies 35 meV per atom above another structure of this formula, a measured one (COD 2300459) in space group I4_1/a."]}, "run_times": {"this_property": ["The learned potential PET-OMat, first guess at the structure, which DFT may not use (12 atoms): 8 s on 4 vCPUs (Intel Xeon).", "The learned potential PET-OMat, screening and relaxations of candidate slabs, 3 runs (at most 128 atoms): from 56 s (1 face) to 9.5 min (14 faces) on 16 vCPUs (AMD EPYC), summing to 13 min.", "r²SCAN relaxation in a fixed cell, 8 runs (cell with vacuum): from 12 s (24 atoms, 9 k-points, 5 steps) to 23 s (60 atoms, 6 k-points, 6 steps) on 16 vCPUs (AMD EPYC), summing to 2.2 min.", "r²SCAN single point, 13 runs: from 10 s (12 atoms, 54 k-points) to 41 s (36 atoms, 9 k-points, cell with vacuum) on 4 vCPUs (AMD EPYC), summing to 4.8 min.", "r²SCAN single point, 2 runs (9 k-points, cell with vacuum): 12 s (36 atoms) and 16 s (60 atoms) on 16 vCPUs (AMD EPYC).", "r²SCAN single point with band energies, 4 runs (9 k-points, cell with vacuum): from 21 s (36 atoms, bands at 13 k-points) to 34 s (60 atoms, bands at 16 k-points) on 16 vCPUs (AMD EPYC), summing to 1.7 min.", "r²SCAN single point with band energies (12 atoms, 3×3×3 k-mesh, bands at 1 k-point): 6 s on 4 vCPUs (AMD EPYC).", "HSE06 single point with band energies (12 atoms, 3×3×3 k-mesh, bands at 1 k-point): 7 s on 16 vCPUs (AMD EPYC).", "HSE06 single point, 4 runs (4 k-points, cell with vacuum): from 19 s (24 atoms) to 33 s (36 atoms) on 16 vCPUs (AMD EPYC), summing to 1.7 min.", "Together these used 5.3 vCPU-hours.", "These runs were for 4 cuts of its faces together."]}}